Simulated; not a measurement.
{"formula": "Bi2InNbO7", "space_group": "Imma", "property": "electric field gradients and quadrupole couplings", "method": {"name": "r²SCAN", "program": "dft", "known_error": "In our tests on 74 crystals, 83 quadrupole couplings of various elements lay typically 10% from the measured ones, and within 25% four times in five, though small ones can be far off."}, "notes": ["The gradients are for atoms at rest. Vzz is the tensor's principal value of largest size. A coupling is the size of eQVzz/h, for the isotope's tabulated quadrupole moment Q (Stone, IAEA, INDC(NDS)-0833, 2021, and for Bi arXiv:2503.19488). A site's number counts its element's sites in the structure's order. The gradients are calculated with harder PAW data than usual, which can change the gradients at elements other than Bi by about a tenth.", "Spin–orbit coupling is left out, which can move the gradients at and beside Bi and In. In our tests it moved some heavy elements' by next to nothing, and Bi's in Bi₂Se₃ by over half.", "The remaining notes are on the crystal's structure and ground state.", "The gap of an oxide of Zn, Cd, In or tetravalent Sn in r²SCAN is often half the real one.", "With spin–orbit coupling a gap in r²SCAN is usually too narrow, so it needn't be nearer the real one than the gap without."], "caution": "Some of these results are doubtful; see the notes after them.", "values": {"sites": {"Bi1": {"Vzz_1e21_V_per_m2": 30.4, "asymmetry": 0.4, "Vzz_axis": "along a", "isotope": "209Bi", "quadrupole_coupling_size_MHz": 310, "highest_NQR_line_MHz": 51.0}, "Bi2": {"Vzz_1e21_V_per_m2": -36.1, "asymmetry": 0.97, "isotope": "209Bi", "quadrupole_coupling_size_MHz": 369, "highest_NQR_line_MHz": 56.4}, "In": {"Vzz_1e21_V_per_m2": 11.9, "asymmetry": 0.62, "isotope": "115In", "quadrupole_coupling_size_MHz": 222, "highest_NQR_line_MHz": 35.8}, "Nb": {"Vzz_1e21_V_per_m2": 8.25, "asymmetry": 0.02, "isotope": "93Nb", "quadrupole_coupling_size_MHz": 63.8, "highest_NQR_line_MHz": 10.6}, "O1": {"Vzz_1e21_V_per_m2": 0.71, "asymmetry": 0.42, "isotope": "17O", "quadrupole_coupling_size_MHz": 0.442, "highest_NQR_line_MHz": 0.128}, "O2": {"Vzz_1e21_V_per_m2": 1.68, "asymmetry": 0.01, "isotope": "17O", "quadrupole_coupling_size_MHz": 1.04, "highest_NQR_line_MHz": 0.312}, "O3": {"Vzz_1e21_V_per_m2": -2.5, "asymmetry": 0.23, "isotope": "17O", "quadrupole_coupling_size_MHz": 1.55, "highest_NQR_line_MHz": 0.46}, "O4": {"Vzz_1e21_V_per_m2": 2.82, "asymmetry": 0.39, "isotope": "17O", "quadrupole_coupling_size_MHz": 1.75, "highest_NQR_line_MHz": 0.509}}}, "structure": {"cell": {"a": 7.479, "b": 7.578, "c": 10.682}, "sites": [["Bi", "4a", 0, 0, 0], ["Bi", "4c", 0.25, 0.25, 0.25], ["In", "4d", 0.25, 0.25, 0.75], ["Nb", "4b", 0, 0, 0.5], ["O", "4e", 0, 0.25, 0.1295], ["O", "4e", 0, 0.25, 0.4518], ["O", "4e", 0, 0.25, 0.8492], ["O", "16j", 0.1955, 0.0259, 0.6256]], "relaxed_in": "r²SCAN", "starting_structure": "a calculated one from the Materials Project"}, "ground_state": {"method": "r²SCAN", "program": "dft", "energy_above_hull_meV_per_atom": 58, "magnetic_order": "none"}, "notes_on_the_results": {"notes": ["By Löwdin's projections, Bi1's p orbital along the axis of Vzz holds 0.46 electrons, and the two across it 0.52 each on average; Bi2's p orbital along the axis of Vzz holds 0.54 electrons, and the two across it 0.48 each on average. These counts move charge from anions to cations, so they compare only between sites with like neighbours, and to about 0.03 electron. In our tests an imbalance of under 0.2 electron followed the gradient poorly.", "Where the asymmetry is near 1, Vzz's sign and axis say little."]}, "run_times": {"this_property": ["r²SCAN single point with electric field gradients (22 atoms, 5×5×5 k-mesh, 800 eV cutoff): 52 s on 4 vCPUs (AMD EPYC).", "r²SCAN single point (22 atoms, 5×5×5 k-mesh): 30 s on 4 vCPUs (AMD EPYC).", "Together these used 5.5 vCPU-minutes."]}}